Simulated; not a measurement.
{"title": "the first reaction of H₂O₂ near the Ge–Si back bond of (*Ge)(*Si)(*SiH)GeH, on Si₀.₅Ge₀.₅(100)-(2×1), with one H on each dimer atom, at site 5", "sort": "an etchant's first reaction at a bond", "process": "chemical etching, by neutral molecules or atoms in a vacuum, with no ions, light or solvent", "equation": "the surface + H₂O₂(g) → H₂O (near the surface, with no covalent bond to it) + O (on its neighbour Si43 and a further Si51), with the surface's Si43–Si51 parted", "notation": "A star marks an atom that is bound to the rest of the solid, a dot a dangling bond, and (g) one molecule or atom in the gas.", "surface": "Si₀.₅Ge₀.₅(100)-(2×1), with one H on each dimer atom.", "molecules": ["H₂O₂, hydrogen peroxide"], "method": {"slab": "The slab was cut from the bulk crystal, with 7 atomic layers and an H-capped back. The lowest 2 layers and their H are held. For this record DFT relaxed all but the 32 held atoms of the slab's 80 (Ge₂₈Si₂₈H₂₄), in a periodic cell of 11.07 by 11.07 Å at 90° (1.22 nm²) that is 25 Å high. The cell's sides and the held atoms' places were set beforehand, with our DFT code, another plane-wave PAW code.", "dft": "Plane-wave PAW DFT in VASP 6.6.1, with a cutoff of 500 eV, a 2×2 mesh of k-points shifted from Γ by 0.5 and 0.5 of a step, Gaussian smearing of 0.01 eV and a dipole correction. Each gas is one molecule in a box, at the same cutoff. The PAW datasets are VASP's Ge_GW, Ge_d, H_GW, O_GW_new and Si, whose projectors are applied in real space on slabs. Of an element's two, the one with the d shell as valence is for its atoms in the bonds that the search named, those that leave, those bound to N, O or F before the step, and a gas's. Structures were converged on r²SCAN+rVV10's own forces, to 0.03 eV/Å unless a doubt says otherwise, by our optimiser, in which a learned potential only chooses the next point. Each energy is then a single point from a fresh start, with its total moment held at a whole number. Where a closed shell on a slab had orbitals that polarise easily, or a narrow gap, a start with opposed moments was tried too, and a triplet if that won, if the gap was narrow or, in r²SCAN+rVV10, if one atom had filled and empty levels close together. A molecule with a small gap was tried at other total moments. Other methods began from r²SCAN+rVV10's moments, and on a slab kept an open shell's total. The lowest state is given, and that search can miss a lower one. The values in HSE06-D3(BJ), rev-vdW-DF2 and RPBE are such single points on r²SCAN+rVV10's structures, and not those methods' own minima or saddles. RPBE has no dispersion term, so can put a state that dispersion binds, as it does a large adsorbed molecule, far too high. Short launches in RPBE start each run, seed its spins, and print the charges of r²SCAN+rVV10's orbitals, which they then hold still. Their energies and forces, of which VASP can warn, aren't used. HSE06's exact exchange is on VASP's coarser grid (PRECFOCK = Fast), which by an estimate puts about 1% of such cases off by 0.02 to 0.05 eV, or over 10% of a small value.", "search": "Paths were searched with the potential PET-MAD (PET-MAD-S 1.6, learned from r²SCAN without spin), with D3(BJ) added. From 3 choices of reacting atoms it relaxed 102 poses with the bonds half made, tried to climb from 21 of them to saddles, and drove the bonds from 10 other starts, and found 24 paths, repeats included. The choices were of these sorts: end on; side on. 4 of the lowest paths were then tried in DFT. The record gives one that runs downhill from the gas if there is one, and otherwise the lowest, preferring those without side reactions. Each saddle has a negative curvature in DFT, and was followed down on both sides. A lower path, or another reaction altogether, may exist. Any barrier between the gas and the path's start wasn't searched for in DFT. Beside those counts, a second search from 40 new starts, with another learned potential, offered DFT no further path. Paths that begin after some other reaction were refused.", "clusters": "A value “on a cluster” is the slab's in HSE06-D3(BJ), plus the named method's less HSE06-D3(BJ)'s on H18Ge3O2Si6, which is cut from each structure around the reacting atoms, with H on its 12 cut bonds. A gas is its own cluster. Those runs are PySCF's, all-electron and scalar-relativistic (X2C), with density fitting and no counterpoise correction. The functionals are in x2c-TZVPPall with added diffuse functions, and the VV10 and rVV10 terms are evaluated on densities that were converged without them. Whatever the cluster leaves out, such as most of a molecule's binding by dispersion, stays the hybrid's. As a test of the cut, the change from r²SCAN+rVV10 to HSE06-D3(BJ) in the barrier differs by 0.03 eV between cluster and slab, or 4% of that value. In six steps of deposition, ωB97M-V's values on a cluster lay a mean 0.07 eV (6%) from its values on the whole slab in our DFT code, mostly binding more, and 0.19 eV (25%) for one adsorption.", "zero_point_terms": "They are harmonic, from the vibrations of 11 atoms at and around the reacting bonds, with all the others held. DFT's are from central differences of 0.03 Å, which soften the turning of an X–H, so that a free H₂'s or HF's reads up to about 200i cm⁻¹. "}, "known_errors": ["Where 17 saddles from the same search were set against experiments, mostly for small molecules on silicon and metals, r²SCAN+rVV10's energy from the gas was off by 0.38 eV on average (70% of their mean size), and too low in 16. Against seven measured activation energies of eliminations from silanes, halodisilanes and germanes in the gas, r²SCAN+rVV10 with zero-point terms was off by 0.18 eV on average (8%), and missed our mark on the changes between like reactions (0.28 eV off, or about 100% of their mean size). On those molecules ωB97M-V (7%) and CCSD(T) (5%) met our marks. The highest step of one atom's removal didn't predict the measured activation energies of eight whole etches of Si and SiO₂, and missed our mark. Three of those, all by halogens or their atoms, had a stage for which no path to a stable product was found, and the other five were off by 0.8 eV on average (about 80%). These checks, and any counts of repeated searches, are from calculations in our DFT code, another code. The quickest 26 of 28 steps that were searched afresh in both codes had the same sort of outcome, though in one a search found only a part of the path. Their r²SCAN+rVV10 barriers and other energies differed by a mean 0.018 eV (under 2%), and by at most 0.05 eV but for two reaction energies (0.13 and 0.28 eV), whose searches probably found different products. The other 2 weren't compared.", "In a random 44 steps with a whole barrier, a harder search from another seed moved that by a mean 0.04 eV (3%), and lowered no highest saddle by over 0.05 eV, but in two it found only a barrier 0.3 or 0.5 eV (5 or 48%) higher. Of eight with a partial or stray path, it lowered one by 1.05 eV (75% of those barriers' mean). Of 11 with no barrier, it gave a saddle in one. ", "Energies are electronic ones, extrapolated to no smearing, with no zero-point, thermal or entropy terms and no spin–orbit coupling. They hold for this slab and coverage, and the slab's size wasn't varied for this case.", "Only this bond was searched, so the etchant may react more easily at another. "], "doubts": ["The alloy is one random arrangement, with each layer half Ge and every dimer Si–Ge, whereas Ge gathers at a real face.", "Some of these results are doubtful; see the notes after them."], "reacting_bonds": {"mechanism_searched": "A search for the cleavage of just this bond found no path from the whole etchant and surface. So this one asked only for one O–O bond's parting beside it, and the equation tells what followed.", "how_the_search_began": "end on", "bonds_to_break": ["O81–O82"], "pairs_that_the_search_drew_together": ["Si43–O81"]}, "outcome": "One saddle was found on the path.", "values": [{"quantity": "barrier", "definition": "The energy of the saddle less that of the path's start.", "eV": {"r²SCAN+rVV10": 0.72, "HSE06-D3(BJ)": 1.14, "rev-vdW-DF2": 0.57, "RPBE": 0.83, "ωB97M-V on a cluster": 1.34}, "agreement": "The slab's 3 methods with dispersion span 0.57 eV, or 79% of r²SCAN+rVV10's value.", "zero_point_term_to_add_eV": {"r²SCAN+rVV10": -0.05}}, {"quantity": "saddle's energy from the gas", "definition": "The energy of the saddle less that of the reactants apart. It's negative where the saddle lies below the gas's level.", "eV": {"r²SCAN+rVV10": 0.41, "HSE06-D3(BJ)": 0.87, "rev-vdW-DF2": 0.28, "RPBE": 0.98, "ωB97M-V on a cluster": 1.07}, "agreement": "The slab's 3 methods with dispersion agree on the sign, and span 0.59 eV, or 144% of r²SCAN+rVV10's value. RPBE, without dispersion, has the same sign as r²SCAN+rVV10.", "zero_point_term_to_add_eV": {"r²SCAN+rVV10": -0.02}}, {"quantity": "reverse barrier", "definition": "The energy of the saddle less that of the path's end.", "eV": {"r²SCAN+rVV10": 5.35, "HSE06-D3(BJ)": 5.64, "rev-vdW-DF2": 4.88, "RPBE": 4.89, "ωB97M-V on a cluster": 6.13}, "agreement": "The slab's 3 methods with dispersion span 0.76 eV, or 14% of r²SCAN+rVV10's value.", "zero_point_term_to_add_eV": {"r²SCAN+rVV10": -0.07}}, {"quantity": "largest rise", "definition": "Each method's own largest rise from one state to a later one, between the reactants and the products, among the states that it calculated. In r²SCAN+rVV10 it's from the path's start to the saddle.", "eV": {"r²SCAN+rVV10": 0.72, "HSE06-D3(BJ)": 1.14, "rev-vdW-DF2": 0.57, "RPBE": 0.98, "ωB97M-V on a cluster": 1.34}, "agreement": "The slab's 3 methods with dispersion span 0.57 eV, or 79% of r²SCAN+rVV10's value.", "zero_point_term_to_add_eV": {"r²SCAN+rVV10": -0.05}}, {"quantity": "adsorption energy", "definition": "The energy of the path's start less that of the reactants apart. It's negative where the gas binds, before it reacts. Only places near the reacting sites were searched.", "eV": {"r²SCAN+rVV10": -0.31, "HSE06-D3(BJ)": -0.27, "rev-vdW-DF2": -0.28, "RPBE": 0.14, "ωB97M-V on a cluster": -0.27}, "agreement": "The slab's 3 methods with dispersion agree on the sign, and span 0.04 eV, or 13% of r²SCAN+rVV10's value. RPBE, without dispersion, has the opposite sign to r²SCAN+rVV10.", "zero_point_term_to_add_eV": {"r²SCAN+rVV10": 0.03}}, {"quantity": "reaction energy", "definition": "The energy of the path's end less that of the reactants apart. It's negative where the step releases energy. The product is the minimum in which this path ends, and may not be the lowest.", "eV": {"r²SCAN+rVV10": -4.95, "HSE06-D3(BJ)": -4.78, "rev-vdW-DF2": -4.59, "RPBE": -3.92, "ωB97M-V on a cluster": -5.05}, "agreement": "The slab's 3 methods with dispersion agree on the sign, and span 0.36 eV, or 7% of r²SCAN+rVV10's value. RPBE, without dispersion, has the same sign as r²SCAN+rVV10.", "zero_point_term_to_add_eV": {"r²SCAN+rVV10": 0.05}}], "rate_constants": {"about": "log₁₀ of rates in s⁻¹ over one saddle at one site, by harmonic transition-state theory. Each takes its method's energies, and r²SCAN+rVV10's quantum vibrations of the atoms that the zero-point terms cover, with those under 50 cm⁻¹ raised to that. The spread is that of the methods with dispersion. It isn't the whole error, since tunnelling, other paths, anharmonic motion and the other atoms' entropy are left out. None is given where a barrier is too low for the theory, or from a molecule that the method binds by under 3kT. They haven't been checked against measurements, and aren't rates of growth or etching.", "tables": [{"of": "From the gas over the saddle. It's for a free site and an ideal gas at 1 Torr, and holds while adsorbed molecules mostly desorb again. None is given where they would mostly fill the site.", "rates": [{"celsius": 25, "log10_per_second": {"r²SCAN+rVV10": -5.0, "HSE06-D3(BJ)": -12.7, "rev-vdW-DF2": -2.9, "RPBE": -14.6, "ωB97M-V on a cluster": -16.2}, "spread_in_decades": 13.3}, {"celsius": 250, "log10_per_second": {"r²SCAN+rVV10": -1.9, "HSE06-D3(BJ)": -6.3, "rev-vdW-DF2": -0.7, "RPBE": -7.4, "ωB97M-V on a cluster": -8.4}, "spread_in_decades": 7.7}, {"celsius": 600, "log10_per_second": {"r²SCAN+rVV10": -0.1, "HSE06-D3(BJ)": -2.7, "rev-vdW-DF2": 0.6, "RPBE": -3.4, "ωB97M-V on a cluster": -3.9}, "spread_in_decades": 4.5}]}, {"of": "From the path's start over the saddle. The molecule can desorb instead, so this doesn't rank gases by how readily they react.", "rates": [{"celsius": 25, "log10_per_second": {"r²SCAN+rVV10": 0.3, "HSE06-D3(BJ)": -6.7, "rev-vdW-DF2": 3.0, "RPBE": null, "ωB97M-V on a cluster": -10.1}, "spread_in_decades": 13.1}, {"celsius": 250, "log10_per_second": {"r²SCAN+rVV10": 5.2, "HSE06-D3(BJ)": 1.2, "rev-vdW-DF2": 6.7, "RPBE": null, "ωB97M-V on a cluster": -0.7}, "spread_in_decades": 7.4}, {"celsius": 600, "log10_per_second": {"r²SCAN+rVV10": 7.9, "HSE06-D3(BJ)": 5.5, "rev-vdW-DF2": 8.8, "RPBE": null, "ωB97M-V on a cluster": 4.3}, "spread_in_decades": 4.5}]}, {"of": "Backwards from the path's end over the saddle.", "rates": [{"celsius": 25, "log10_per_second": {"r²SCAN+rVV10": -76.9, "HSE06-D3(BJ)": -81.8, "rev-vdW-DF2": -68.8, "RPBE": -69.1, "ωB97M-V on a cluster": -90.0}, "spread_in_decades": 21.2}, {"celsius": 250, "log10_per_second": {"r²SCAN+rVV10": -38.4, "HSE06-D3(BJ)": -41.2, "rev-vdW-DF2": -33.8, "RPBE": -34.0, "ωB97M-V on a cluster": -45.8}, "spread_in_decades": 12.0}, {"celsius": 600, "log10_per_second": {"r²SCAN+rVV10": -17.9, "HSE06-D3(BJ)": -19.6, "rev-vdW-DF2": -15.1, "RPBE": -15.2, "ωB97M-V on a cluster": -22.3}, "spread_in_decades": 7.2}]}]}, "states": {"about": "All of these are r²SCAN+rVV10's, unless a key names another method. An atom's number is its place in the cell, and a bonded neighbour is any atom within about 1.3 times the sum of the covalent radii, which at a saddle can be a mere contact. Energies count from the surface before the step, with any arriving gas far away. An imaginary wavenumber is from DFT's curvature along a direction that the optimiser's model gave, so its size is roughly a lower limit. Stiff vibrations are the harmonic ones above 1300 cm⁻¹, of the atoms around the reacting bonds alone. A slab's gap and edges are those of the whole thin slab at its k-points, surface states and underside included, so they aren't the material's own. Those points omit Γ, so they can overstate even the slab's gap, and serve only to compare states. Where a molecule has no bound empty level, its LUMO is a state of its box. The dipole is the whole cell's, and is positive where its positive end is on top. Bader's charges are left out where their basins were doubtful, and on a slab with covalent bonds between like atoms, where their signs can mislead. Hirshfeld's are on another scale, and are usually several times smaller. ", "in_order": [{"state": "the surface before the step", "is": "a minimum", "stiff_vibrations_per_cm": [2058, 2158], "bonded_neighbours_Å": {"Si43": "Si51 2.34, Si35 2.36, Si34 2.39, Ge54 2.40"}, "hirshfeld_charges_e": {"Si43": 0.0}, "gap_eV": {"r²SCAN+rVV10": 1.68, "HSE06-D3(BJ)": 2.07}, "band_edges_from_the_vacuum_eV": {"r²SCAN+rVV10": {"highest_filled": -5.06, "lowest_empty": -3.38}, "HSE06-D3(BJ)": {"highest_filled": -5.26, "lowest_empty": -3.19}}, "dipole_e_Å": 0.01}, {"state": "the arriving gas", "is": "a molecule of H₂O₂", "lengths_Å": {"O81–O82": 1.45}, "stiff_vibrations_per_cm": [1326, 1430, 3721, 3733], "bonded_neighbours_Å": {"O81": "H83 0.97, O82 1.45", "O82": "H84 0.97, O81 1.45"}, "hirshfeld_charges_e": {"O81": -0.16, "O82": -0.16}, "homo_lumo_gap_eV": {"r²SCAN+rVV10": 5.91, "HSE06-D3(BJ)": 7.35}}, {"state": "the path's start", "is": "a minimum", "energy_eV": -0.31, "lengths_Å": {"O81–O82": 1.45, "Si43–O81": 3.36}, "stiff_vibrations_per_cm": [1349, 1419, 2076, 2102, 3607, 3629], "bonded_neighbours_Å": {"Si43": "Si51 2.35, Si35 2.36, Si34 2.39, Ge54 2.40", "O81": "H83 0.97, O82 1.45", "O82": "H84 0.97, O81 1.45"}, "hirshfeld_charges_e": {"Si43": 0.0, "O81": -0.13, "O82": -0.14}, "gap_eV": {"r²SCAN+rVV10": 1.68, "HSE06-D3(BJ)": 2.07}, "dipole_e_Å": -0.07}, {"state": "the saddle", "is": "a saddle", "energy_eV": 0.41, "lengths_Å": {"O81–O82": 1.73, "Si43–O81": 2.05}, "imaginary_wavenumber_per_cm": 399, "stiff_vibrations_per_cm": [2037, 2128, 3668, 3689], "bonded_neighbours_Å": {"Si43": "O81 2.05, Ge54 2.39, Si34 2.41, Si51 2.44, Si35 2.46", "O81": "H83 0.97, Si43 2.05", "O82": "H84 0.97"}, "hirshfeld_charges_e": {"Si43": 0.06, "O81": -0.11, "O82": -0.19}, "gap_eV": {"r²SCAN+rVV10": 0.97, "HSE06-D3(BJ)": 1.45}, "dipole_e_Å": 0.05}, {"state": "the path's end", "is": "a minimum", "energy_eV": -4.95, "lengths_Å": {"O81–O82": 2.81, "Si43–O81": 1.67}, "stiff_vibrations_per_cm": [1634, 2089, 2171, 3647, 3812], "bonded_neighbours_Å": {"Si43": "O81 1.67, Ge54 2.37, Si34 2.38, Si35 2.38", "O81": "Si51 1.65, Si43 1.67", "O82": "H84 0.96, H83 0.97"}, "hirshfeld_charges_e": {"Si43": 0.17, "O81": -0.28, "O82": -0.29}, "gap_eV": {"r²SCAN+rVV10": 1.79, "HSE06-D3(BJ)": 2.18}, "dipole_e_Å": -0.07, "other_bonds_since_the_reactants": "Si51–O81 and O82–H83 formed, and Si43–Si51 and O81–H83 parted"}]}, "structures": {"about": "Positions in Å of the reacting groups and the atoms that hold them, with the vacuum along +z. The minima and saddles are r²SCAN+rVV10's. The slab is periodic in its plane, so two bonded atoms may be printed a cell apart.", "the path's start": "Si34 5.54 8.30 12.67; Si35 2.77 11.05 12.36; Si43 4.07 9.77 13.85; Si51 4.98 11.54 15.10; Ge54 2.26 8.88 15.14; O81 5.56 8.28 16.47; O82 6.02 7.86 17.78; H83 5.39 9.22 16.63; H84 6.97 7.78 17.61", "the saddle": "Si34 5.53 8.30 12.69; Si35 2.83 11.03 12.44; Si43 4.14 9.71 14.06; Si51 4.99 11.71 15.17; Ge54 2.18 8.88 15.15; O81 5.25 9.22 15.71; O82 5.39 7.65 16.42; H83 4.74 9.53 16.48; H84 6.34 7.74 16.62", "the path's end": "Si34 5.52 8.26 12.64; Si35 2.82 11.06 12.43; Si43 4.00 9.59 13.88; Si51 5.16 11.91 15.45; Ge54 2.16 8.78 15.13; O81 4.83 10.32 15.14; O82 5.35 8.06 16.72; H83 5.28 8.96 16.36; H84 6.26 7.98 17.02"}, "notes_on_the_results": {"doubts": ["By the path's end, Si43–Si51 and O81–H83 parted too. The search didn't ask for that, and the energies include it."]}, "run_times": ["search for the step's paths with the learned potential PET-MAD and D3(BJ), 2 runs (84 atoms): 1,109 to 4,649 s each on 16 vCPUs (AMD EPYC).", "starts for a second search with the learned potential PET-MAD and D3(BJ), 2 runs (84 atoms): 165 to 276 s each on 8 vCPUs (AMD EPYC, Intel Xeon).", "searches for saddles and their ends with a learned potential, and not DFT, 2 runs (84 atoms): 98 to 221 s each on one shared H100.", "search for the lowest product with the learned potential PET-MAD and D3(BJ) (84 atoms): 229 s on 16 vCPUs (AMD EPYC).", "single points of a molecule or a capped cluster in HSE06-D3(BJ), ωB97M-V, r²SCAN+rVV10, in a triple-zeta basis, in PySCF, 4 runs (25 to 29 atoms): 262 to 458 s each on 16 vCPUs (AMD EPYC).", "single points of a molecule or a capped cluster in HSE06-D3(BJ), ωB97M-V, r²SCAN+rVV10, in a triple-zeta basis, in PySCF (4 atoms): 19 s on 8 vCPUs (Intel Xeon).", "search for open lines to the bond with the learned potential PET-MAD and D3(BJ) (84 atoms): 485 s on 16 vCPUs (AMD EPYC).", "search for an intact product with the learned potential PET-MAD and D3(BJ) (84 atoms): 283 s on 16 vCPUs (Intel Xeon)."]}